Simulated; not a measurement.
{"formula": "Sb3NS3", "space_group": "P6_3/m", "property": "spin–orbit splittings at the band edges", "method": {"name": "r²SCAN with spin–orbit coupling", "program": "dft", "known_error": "In our tests on 11 semiconductors with no atom heavier than tellurium, r²SCAN's split-off energies were typically 5% under the measured ones (in Carrier and Wei, arXiv:cond-mat/0403409), while its gaps are usually too narrow, and its spin splittings have had only one test against measurement (Sakano et al., arXiv:1205.3005)."}, "notes": ["The bands, and so the gap, were made self-consistent with spin–orbit coupling, with no atom moved.", "The crystal has an inversion, which with time reversal keeps every level twofold, so no band's spins are split.", "Coordinates of k are in the reciprocal axes of the conventional cell.", "The remaining notes are on the crystal's structure and ground state.", "Without spin–orbit coupling, a narrow gap in r²SCAN+rVV10 of a compound of Sb, Te, Hg or Tl can be too wide as well as too narrow."], "structure": {"cell": {"a": 8.524, "c": 5.542}, "sites": [["Sb", "6h", 0.1032, 0.4194, 0.25], ["N", "2c", "1/3", "2/3", 0.25], ["S", "6h", 0.3928, 0.334, 0.25]], "relaxed_in": "r²SCAN+rVV10", "starting_structure": "a calculated one from the Alexandria database"}, "values": {"r²SCAN_gap_without_the_coupling_eV": 0.98, "r²SCAN_gap_with_the_coupling_eV": 0.95, "valence_top_at": "near k = (0.33, 0.33, 0.45)", "conduction_bottom_at": "near k = (0.5, 0, 0.44)", "valence_spin_splitting_meV": 0, "valence_spin_splitting_coefficient_α_eV_Å": 0, "conduction_spin_splitting_meV": 0, "conduction_spin_splitting_coefficient_α_eV_Å": 0}, "ground_state": {"method": "r²SCAN+rVV10", "program": "dft", "energy_above_hull_meV_per_atom": 103, "magnetic_order": "none"}, "notes_on_the_results": {"notes": ["Without the coupling, neither edge is a threefold level that lies clear of the other bands, so no split-off energy is given."]}, "run_times": {"this_property": ["r²SCAN single point, 2 runs (14 atoms): 8 s (36 k-points) and 15 s (175 k-points) on 4 vCPUs (AMD EPYC).", "r²SCAN single point with band energies, 2 runs (14 atoms, 36 k-points): 10 s (bands at 55 k-points) and 11 s (bands at 63 k-points) on 16 vCPUs (AMD EPYC).", "r²SCAN single point with band energies, 4 runs (14 atoms, 36 k-points): from 11 s (bands at 21 k-points) to 17 s (bands at 40 k-points) on 4 vCPUs (AMD EPYC), summing to 58 s.", "r²SCAN+SOC single point with band energies (14 atoms, 36 k-points, with a search for the band edges over many further k-points): 18 s on 16 vCPUs (AMD EPYC).", "Together these used 16 vCPU-minutes."]}}